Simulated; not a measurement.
{"material": "amorphous SiO₂/largely crystalline HfO₂ with an oxide layer of Be, at 3.6×10¹⁴ cations/cm²", "family": "thinner and thicker dipole layers between amorphous silica and largely crystalline hafnia", "design": {"dopant": "Be", "codopant": null, "share": 50, "cations": 4}, "added_cations_1e14_per_cm2": {"Be": 3.63}, "method": "Learned potentials made this structure. NEP89 quenched the two films, and PET-MAD relaxed them, and then, with every mass set to 25 u, melted the middle of the stack at 5000 K, held it at 3200 K for 4.5 ps, cooled it to 1400 K in 9 ps and then to 100 K, and relaxed it. r²SCAN at 500 eV (PAW, Γ point, dipole correction) then relaxed it for up to 12 steps, towards 0.12 eV/Å. Atoms tagged 0 stayed where the potentials put them, and those tagged 2 moved as one body. The undoped stacks' and crystalline oxides' values were calculated beforehand in the DFT code, with the same PAW files. A threshold shift is the vacuum step of a blank, which is the same stack with a layer of HfO₂, less this stack's. The blank's layer has as many cations as this one. What HSE06 adds to the blank is taken from a blank with eight. No cell was tested for whether bonds still join the silica to the hafnia.", "check_against_measurements": "At this dose the method failed its check. With La, Al and Y, mean shifts from the blank were 0.165 V off, where predicting no shift gives 0.166, though the three came out in the measured order. From the stack with no layer, which wasn't the check's zero, they were 0.05 V off. The measured values were interpolated or scaled from other doses, and the other elements and quantities are unchecked at this one. No measured shift was compared for Be.", "limits": "There is no silicon channel, gate metal or fixed charge, and the layer was put at the interface by hand. The potentials have no explicit long-range electrostatics. PET-MAD's energies favour large dipoles more than r²SCAN's do, so it probably exaggerates differences between layers. The slab's free faces can set its gap. The melt's height is fixed by an assumed volume for each oxide, which the added thickness mostly repeats.", "note": "This is one small glass. Its step scatters from glass to glass by 0.6 to 1.2 V, depending on the layer, so only the mean of many is a prediction. A state's shares are as the DFT code divides it among the atoms, and another division would give other shares.", "zero_of_the_shifts": "The blank only adds HfO₂ to HfO₂, which should shift nothing, yet its vacuum step lies 0.21 ± 0.05 V from that of the stack with no layer, for an unknown cause. So the zero of these shifts is unsure by about that much, and those from the blank were mostly more negative than the measured ones.", "threshold_shift_of_all_cells_V": {"mean": 0.007, "standard_error": 0.064, "cells": 128, "mean_from_the_stack_with_no_layer": 0.22}, "r2SCAN": {"vacuum_step_hafnia_less_silica_eV": -2.255, "slab_gap_eV": 3.532, "highest_filled_state_shares": {"O": 0.95, "Si": 0.02, "Hf": 0.0, "Be": 0.02}, "lowest_empty_state_shares": {"O": 0.44, "Si": 0.0, "Hf": 0.56, "Be": 0.0}, "threshold_shift_V": 1.339, "largest_force_left_eV_per_angstrom": 0.119, "dopants": {"Be": {"effective_coordination_number": 3.32, "oxygen_bond_angstrom": 1.594, "share_of_its_oxygens_on_Si": 0.47, "share_of_its_oxygens_on_Hf": 0.87}}, "Si_O_Si_bridges": 42, "oxygens_on_one_Si": 12, "O_O_bonds": 0}, "structure_from_the_learned_potentials": {"cell_angstrom": [10.5, 10.5, 27.0], "elements": "O Si O O O O O O Si Si O O O Si O O O Si O O Si O O O Si Si O Si Si Si Si O O O O O O Si Si O Si O Si O O O O O Si Si O O O Si O O O Si O O Si O Si O O Si Si O O O O O Hf O O O Hf O O O O O O O O O Hf O Hf O O O O O O O Hf O O O O O Hf O Hf O O O Hf O Hf Hf Hf O O O Hf O Hf Hf O O O Hf Hf O Hf O Hf O O Hf O O O Hf O Hf Hf Hf O Hf O O O Be Be Be O Be O O", "tags": "11000011000111110101000110110001100010001001010111000100100101010110100021211122221122221212212211122111121222221212111121122122212211111212211111111111", "positions_angstrom": [[9.295, 4.453, 12.834], [0.832, 1.086, 9.349], [7.84, 9.416, 5.741], [8.157, 5.403, 7.531], [1.144, 0.239, 5.988], [3.814, 4.537, 5.729], [6.625, 8.882, 10.415], [6.596, 0.9, 9.84], [5.002, 1.686, 6.264], [2.759, 5.348, 6.691], [5.724, 2.92, 5.518], [3.036, 0.273, 12.331], [4.299, 10.045, 9.99], [2.979, 9.866, 10.97], [7.451, 5.552, 11.477], [5.79, 7.299, 12.286], [7.448, 3.324, 9.039], [9.048, 5.336, 11.486], [1.737, 1.59, 8.11], [0.713, 1.84, 12.816], [8.158, 5.497, 5.903], [0.932, 2.723, 5.79], [3.029, 6.828, 6.11], [9.347, 4.878, 9.951], [9.773, 8.255, 11.829], [9.995, 9.21, 8.794], [9.829, 8.613, 10.262], [1.312, 2.842, 11.706], [6.322, 9.556, 6.307], [4.019, 7.942, 6.725], [8.679, 4.283, 8.581], [5.315, 5.828, 10.054], [9.988, 6.627, 11.914], [1.177, 5.092, 6.59], [6.14, 9.698, 7.925], [0.122, 8.522, 5.745], [2.515, 9.105, 14.157], [4.744, 5.787, 8.587], [5.435, 4.437, 5.972], [9.903, 0.354, 8.843], [5.88, 5.858, 11.571], [5.652, 0.36, 5.647], [0.051, 3.935, 6.368], [5.01, 4.665, 12.268], [9.838, 3.474, 7.763], [5.136, 2.987, 10.241], [8.956, 8.503, 7.781], [1.693, 0.011, 10.188], [2.559, 7.794, 15.087], [6.184, 2.316, 9.182], [4.578, 7.365, 8.162], [5.369, 8.294, 5.894], [9.338, 4.465, 5.414], [6.712, 8.625, 12.02], [8.583, 6.984, 5.503], [2.973, 9.179, 6.635], [0.67, 2.406, 10.283], [1.333, 9.26, 6.592], [5.412, 1.902, 7.809], [3.0, 2.767, 11.81], [9.041, 8.372, 6.159], [4.986, 2.08, 12.878], [1.845, 1.586, 6.49], [8.285, 8.491, 12.39], [5.596, 4.886, 7.534], [4.583, 3.206, 11.733], [5.86, 9.974, 9.508], [3.397, 1.702, 6.081], [0.411, 8.995, 12.725], [3.217, 5.222, 8.274], [0.969, 8.95, 8.148], [6.674, 5.241, 5.274], [6.432, 7.675, 21.3], [1.866, 6.853, 13.88], [10.388, 5.936, 21.674], [0.84, 2.551, 16.932], [10.022, 4.207, 17.358], [0.455, 0.132, 15.603], [2.33, 9.432, 21.721], [5.135, 9.424, 21.67], [2.648, 4.177, 19.897], [10.429, 4.188, 19.71], [2.81, 1.526, 14.545], [9.291, 9.386, 18.02], [2.33, 5.927, 21.715], [7.904, 0.678, 19.909], [6.43, 0.676, 21.297], [7.576, 9.429, 21.726], [2.722, 2.816, 16.122], [10.435, 0.679, 19.713], [6.198, 9.836, 12.929], [10.38, 2.44, 21.664], [2.654, 0.677, 19.906], [1.563, 7.863, 16.381], [5.185, 7.669, 19.712], [7.907, 7.682, 19.916], [1.297, 0.228, 13.878], [8.015, 7.542, 15.602], [8.347, 1.054, 16.316], [5.178, 4.174, 19.704], [2.324, 2.432, 21.716], [6.409, 2.229, 17.866], [5.159, 0.599, 17.597], [6.412, 9.062, 17.543], [6.256, 0.962, 14.0], [10.437, 7.693, 19.721], [1.154, 4.405, 11.996], [7.901, 4.183, 19.904], [3.768, 5.926, 20.187], [7.571, 2.429, 21.715], [9.019, 5.932, 20.2], [1.181, 4.181, 21.293], [8.123, 4.072, 14.499], [5.184, 0.671, 19.709], [3.865, 9.441, 18.068], [5.133, 5.92, 21.666], [1.503, 6.965, 18.071], [9.144, 6.076, 18.065], [4.836, 7.753, 17.436], [0.792, 5.11, 13.806], [5.129, 2.427, 21.662], [4.458, 3.941, 16.357], [1.215, 5.208, 17.508], [1.186, 7.682, 21.304], [1.181, 0.681, 21.298], [3.493, 6.337, 18.127], [3.77, 9.428, 20.192], [7.576, 5.925, 21.724], [9.014, 2.432, 20.19], [7.618, 2.3, 13.869], [10.386, 9.44, 21.684], [3.765, 2.428, 20.186], [9.127, 2.477, 18.148], [6.339, 6.288, 17.127], [6.771, 5.401, 14.487], [8.076, 7.863, 17.457], [2.093, 4.167, 14.807], [6.426, 4.176, 21.292], [10.011, 0.728, 17.223], [9.023, 9.432, 20.204], [2.655, 7.68, 19.908], [5.903, 4.181, 17.523], [3.692, 1.956, 17.876], [4.05, 7.54, 15.622], [2.692, 8.371, 11.463], [1.941, 8.223, 12.795], [7.823, 2.255, 17.159], [3.451, 1.554, 13.061], [9.932, 4.676, 15.344], [6.94, 6.471, 15.509], [7.765, 3.834, 16.57], [5.31, 0.713, 15.648]]}, "structure_after_r2SCAN": {"cell_angstrom": [10.5, 10.5, 27.0], "elements": "O Si O O O O O O Si Si O O O Si O O O Si O O Si O O O Si Si O Si Si Si Si O O O O O O Si Si O Si O Si O O O O O Si Si O O O Si O O O Si O O Si O Si O O Si Si O O O O O Hf O O O Hf O O O O O O O O O Hf O Hf O O O O O O O Hf O O O O O Hf O Hf O O O Hf O Hf Hf Hf O O O Hf O Hf Hf O O O Hf Hf O Hf O Hf O O Hf O O O Hf O Hf Hf Hf O Hf O O O Be Be Be O Be O O", "tags": "11000011000111110101000110110001100010001001010111000100100101010110100021211122221122221212212211122111121222221212111121122122212211111212211111111111", "positions_angstrom": [[9.287, 4.342, 12.682], [0.83, 1.08, 9.332], [7.84, 9.416, 5.741], [8.157, 5.403, 7.531], [1.144, 0.239, 5.988], [3.814, 4.537, 5.729], [6.575, 8.824, 10.406], [6.658, 0.856, 9.811], [5.002, 1.686, 6.264], [2.759, 5.348, 6.691], [5.724, 2.92, 5.518], [3.011, 0.184, 12.306], [4.304, 10.063, 9.955], [2.982, 9.834, 10.908], [7.404, 5.484, 11.433], [5.756, 7.219, 12.292], [7.448, 3.324, 9.039], [8.996, 5.303, 11.414], [1.737, 1.59, 8.11], [0.673, 1.804, 12.742], [8.158, 5.497, 5.903], [0.932, 2.723, 5.79], [3.029, 6.828, 6.11], [9.366, 4.915, 9.902], [9.71, 8.198, 11.778], [9.995, 9.21, 8.794], [9.775, 8.561, 10.226], [1.352, 2.798, 11.66], [6.322, 9.556, 6.307], [4.019, 7.942, 6.725], [8.679, 4.283, 8.581], [5.273, 5.787, 10.065], [9.931, 6.574, 11.904], [1.177, 5.092, 6.59], [6.14, 9.698, 7.925], [0.122, 8.522, 5.745], [2.433, 9.02, 14.08], [4.744, 5.787, 8.587], [5.435, 4.437, 5.972], [9.903, 0.354, 8.843], [5.823, 5.767, 11.582], [5.652, 0.36, 5.647], [0.051, 3.935, 6.368], [4.97, 4.558, 12.256], [9.838, 3.474, 7.763], [5.173, 2.882, 10.29], [8.956, 8.503, 7.781], [1.684, -0.002, 10.166], [2.451, 7.637, 14.873], [6.205, 2.279, 9.184], [4.578, 7.365, 8.162], [5.369, 8.294, 5.894], [9.338, 4.465, 5.414], [6.661, 8.546, 12.002], [8.583, 6.984, 5.503], [2.973, 9.179, 6.635], [0.674, 2.401, 10.248], [1.333, 9.26, 6.592], [5.412, 1.902, 7.809], [3.014, 2.665, 11.822], [9.041, 8.372, 6.159], [5.006, 1.935, 12.944], [1.845, 1.586, 6.49], [8.239, 8.427, 12.367], [5.596, 4.886, 7.534], [4.609, 3.054, 11.789], [5.868, 9.958, 9.499], [3.397, 1.702, 6.081], [0.378, 8.944, 12.608], [3.217, 5.222, 8.274], [0.969, 8.95, 8.148], [6.674, 5.241, 5.274], [6.163, 7.404, 21.035], [1.799, 6.771, 13.62], [10.119, 5.665, 21.409], [0.53, 2.299, 16.667], [9.775, 3.942, 17.12], [0.161, -0.095, 15.335], [2.061, 9.162, 21.456], [4.866, 9.153, 21.405], [2.379, 3.906, 19.632], [10.16, 3.917, 19.446], [2.677, 1.411, 14.518], [9.035, 9.165, 17.73], [2.062, 5.656, 21.45], [7.635, 0.407, 19.644], [6.161, 0.404, 21.032], [7.307, 9.158, 21.462], [2.466, 2.73, 15.989], [10.166, 0.408, 19.449], [6.169, 9.754, 12.926], [10.111, 2.169, 21.4], [2.385, 0.406, 19.641], [1.392, 7.571, 16.122], [4.916, 7.398, 19.447], [7.638, 7.411, 19.651], [1.214, 0.142, 13.711], [7.766, 7.379, 15.342], [7.951, 0.827, 15.883], [4.909, 3.903, 19.439], [2.055, 2.16, 21.451], [6.155, 1.991, 17.623], [4.852, 0.38, 17.34], [6.178, 8.829, 17.337], [6.461, 0.781, 14.083], [10.168, 7.422, 19.456], [1.193, 4.368, 11.911], [7.632, 3.912, 19.639], [3.5, 5.655, 19.922], [7.302, 2.158, 21.45], [8.75, 5.661, 19.935], [0.912, 3.91, 21.029], [7.998, 3.98, 14.261], [4.915, 0.4, 19.444], [3.594, 9.184, 17.806], [4.864, 5.649, 21.401], [1.285, 6.688, 17.81], [8.886, 5.818, 17.815], [4.626, 7.516, 17.224], [0.663, 5.069, 13.647], [4.86, 2.156, 21.398], [4.254, 3.769, 16.203], [1.001, 4.91, 17.326], [0.917, 7.411, 21.039], [0.912, 0.41, 21.034], [3.258, 6.083, 17.871], [3.501, 9.157, 19.928], [7.307, 5.654, 21.46], [8.745, 2.162, 19.926], [7.587, 2.254, 13.535], [10.117, 9.169, 21.42], [3.496, 2.157, 19.921], [8.815, 2.163, 17.851], [6.149, 6.073, 16.907], [6.581, 5.236, 14.26], [7.834, 7.609, 17.202], [1.906, 4.101, 14.699], [6.157, 3.905, 21.027], [9.67, 0.475, 16.884], [8.754, 9.161, 19.94], [2.386, 7.409, 19.644], [5.714, 3.959, 17.322], [3.414, 1.755, 17.689], [3.93, 7.31, 15.39], [2.688, 8.325, 11.343], [1.896, 8.157, 12.631], [7.528, 2.033, 16.862], [3.513, 1.381, 13.12], [9.756, 4.576, 15.182], [6.689, 6.302, 15.269], [7.547, 3.584, 16.299], [5.094, 0.569, 15.438]]}, "run_times": ["melt and quench of 2 cells with the learned potential PET-MAD, 64 runs (152 atoms): 2,042 to 4,110 s each on 4 vCPUs (AMD EPYC, Intel Xeon).", "r²SCAN relaxation, 128 runs (152 atoms): 95 to 919 s each on 16 vCPUs (AMD EPYC, Intel Xeon).", "HSE06 single point, 4 runs (152 atoms): 384 to 696 s each on 16 vCPUs (AMD EPYC, Intel Xeon)."]}